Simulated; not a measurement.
{"formula": "SiSe", "space_group": "Cmc2_1", "property": "Raman spectrum", "method": {"name": "harmonic modes at Γ, from force constants by displacements in r²SCAN+rVV10, and Born charges and Raman tensors by perturbation theory in r²SCAN, with Placzek's formula for a powder's areas at 532 nm and 300 K, off resonance", "program": "The DFT code, with our own scripts for the modes, their symmetries and their areas", "known_error": "In our tests on 40 insulators, half of 110 measured Raman lines were met within 1.4%, and nine in ten within 7%; the line of largest area was the one that is measured strongest in 8 of 10 crystals (whose spectra we took from memory), and no efficiency was set against a measured one."}, "notes": ["Strongest means of largest area. Widths aren't calculated, and a narrow line may stand taller.", "Only a few kinds of bond are examined in naming a mode's motion, so it may also stretch others.", "Polar modes are given at their transverse frequencies, with only the Raman area that is scattered within about 15 cm⁻¹ of those. Their longitudinal and oblique waves scatter at other frequencies, and are left out of the lines, the total and the shares.", "Stability away from Γ wasn't calculated."], "caution": "Some of these results are doubtful; see the notes after them.", "values": {"lines_allowed_by_symmetry": 9, "strongest_line_cm-1": 63, "strongest_line_percent_of_area": 83, "strongest_line_efficiency_1e-9_per_cm_per_sr": 50000, "total_efficiency_1e-9_per_cm_per_sr": 60000, "lines": [{"frequency_cm-1": 63, "symmetry": "A1", "area_percent_of_strongest": 100, "kinetic_energy_and_motion": "Si 67%, Se 33%"}, {"frequency_cm-1": 72, "symmetry": "B2", "area_percent_of_strongest": 5, "kinetic_energy_and_motion": "Se 99%"}, {"frequency_cm-1": 124, "symmetry": "A2", "area_percent_of_strongest": 1, "kinetic_energy_and_motion": "Se 80%, Si 20%"}, {"frequency_cm-1": 168, "symmetry": "A1", "area_percent_of_strongest": 10, "kinetic_energy_and_motion": "Se 85%"}, {"frequency_cm-1": 363, "symmetry": "B1", "area_percent_of_strongest": "<1", "kinetic_energy_and_motion": "Si 74%, Se 26%; stretches Si–Se"}, {"frequency_cm-1": 365, "symmetry": "A2", "area_percent_of_strongest": "<1", "kinetic_energy_and_motion": "Si 80%, Se 20%; stretches Si–Se"}, {"frequency_cm-1": 414, "symmetry": "B2", "area_percent_of_strongest": "<1", "kinetic_energy_and_motion": "Si 74%, Se 26%; stretches Si–Se"}, {"frequency_cm-1": 515, "symmetry": "A1", "area_percent_of_strongest": 3, "kinetic_energy_and_motion": "Si 92%; stretches Si–Se and Si–Si"}, {"frequency_cm-1": 528, "symmetry": "B2", "area_percent_of_strongest": "<1", "kinetic_energy_and_motion": "Si 99%; stretches Si–Si"}], "optical_modes_by_where_symmetry_allows_them": {"Raman": "2A2", "Raman and infrared": "3A1 + B1 + 3B2"}, "mean_electronic_permittivity": 7.65}, "structure": {"cell": {"a": 3.506, "b": 14.032, "c": 3.967}, "sites": [["Si", "4a", 0, 0.0457, 0], ["Se", "4a", 0, 0.3493, 0.4433]], "relaxed_in": "r²SCAN+rVV10", "starting_structure": "a calculated one from the Alexandria database"}, "ground_state": {"method": "r²SCAN+rVV10", "program": "dft", "energy_above_hull_meV_per_atom": 47, "magnetic_order": "none"}, "notes_on_the_results": {"notes": ["With a least direct gap of only 0.77 eV in r²SCAN+rVV10, the Raman strengths are rough, and in our test a gap of 1.2 eV gave ZnO the wrong strongest line. They grow fast as a gap narrows, so any error in the gap shows in them, and a laser of 2.33 eV that is near the real gap, or above it, gives other strengths, by resonance.", "The remaining notes are on the crystal's structure and ground state.", "At its size, the gap in r²SCAN+rVV10 is typically 20 to 40% too narrow, by our tests, and can be under half the real one."]}, "run_times": {"this_property": ["r²SCAN+rVV10 finite-difference Γ-point phonons with their ground state (4 atoms, 450 k-points): 99 s on 16 vCPUs (Intel Xeon).", "r²SCAN DFPT permittivity and Born charges with their ground state (4 atoms, 450 k-points, 1,440-point k-mesh for the density and further k-points of its own for the field's response): 44 s on 4 vCPUs (AMD EPYC).", "r²SCAN DFPT Raman tensors and χ⁽²⁾ with their ground state (4 atoms, 100 k-points, 800-point k-mesh for the density and further k-points of its own for the field's response): 73 s on 16 vCPUs (AMD EPYC).", "Together these used 49 vCPU-minutes."]}}